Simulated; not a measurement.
{"formula": "(NH4)2Nd2(CO3)(C2O4)3·2H2O", "space_group": "P-1", "property": "band gap under pressure", "method": {"name": "r²SCAN+rVV10, from cells of slightly less and more volume with the shape and atoms relaxed, at 0 K", "program": "our DFT code", "known_error": "In our tests of r²SCAN on nine mostly stiff crystals without moments, the gap's dE/d ln V was on average 1.0 eV from the measured one and its dE/dP 7 meV per GPa, though a soft crystal's error per GPa can be many times that; none of those tests used our PAW files with 4f in the core."}, "notes": ["With 4f held in the core, the band edges are those of the other electrons, and the real crystal may have a 4f level between them.", "The remaining notes are on the crystal's structure and ground state.", "Nd is calculated as trivalent, with its 4f electrons held in the core, so their moment and levels are left out. Its PAW file is pslibrary's, regenerated with an added f projector that was set by agreement with VASP.", "The gap in r²SCAN+rVV10 is usually too narrow, but the 4f levels that are left out, above all Pr's and Tb's, can really lie inside a wide gap, and make the real one narrower still."], "caution": "Some of these results are doubtful; see the notes after them.", "structure": {"cell": {"a": 8.571, "b": 9.467, "c": 10.318, "alpha": 73.3, "beta": 87.61, "gamma": 80.06}, "sites": [["N", "2i", 0.1827, 0.3438, 0.3595], ["N", "2i", 0.2822, 0.7968, 0.8515], ["H", "2i", 0.1688, 0.6461, 0.1597], ["H", "2i", 0.1449, 0.6705, 0.3036], ["H", "2i", 0.1451, 0.2619, 0.327], ["H", "2i", 0.1443, 0.3353, 0.4563], ["H", "2i", 0.1362, 0.4496, 0.3006], ["H", "2i", 0.1978, 0.7883, 0.7877], ["H", "2i", 0.2453, 0.886, 0.891], ["H", "2i", 0.3049, 0.6992, 0.9305], ["H", "2i", 0.3048, 0.3296, 0.3582], ["H", "2i", 0.3576, 0.4441, 0.0603], ["H", "2i", 0.3853, 0.813, 0.799], ["H", "2i", 0.4338, 0.5369, 0.1355], ["Nd", "2i", 0.1952, 0.3086, 0.8177], ["Nd", "2i", 0.354, 0.9, 0.41], ["C", "2i", 0.0127, 0.9365, 0.5669], ["C", "2i", 0.0174, 0.5731, 0.9479], ["C", "2i", 0.2664, 0.5703, 0.5431], ["C", "2i", 0.2871, 0.0218, 0.0825], ["C", "2i", 0.3052, 0.1356, 0.6342], ["C", "2i", 0.3585, 0.1494, 0.1131], ["C", "2i", 0.3934, 0.5747, 0.6442], ["O", "2i", 0.0326, 0.3062, 0.0257], ["O", "2i", 0.0897, 0.6517, 0.2294], ["O", "2i", 0.0942, 0.5586, 0.8447], ["O", "2i", 0.101, 0.0732, 0.3518], ["O", "2i", 0.1432, 0.8504, 0.5844], ["O", "2i", 0.1581, 0.1597, 0.6555], ["O", "2i", 0.1726, 0.4801, 0.583], ["O", "2i", 0.2427, 0.0454, 0.9618], ["O", "2i", 0.2697, 0.6598, 0.426], ["O", "2i", 0.2827, 0.9067, 0.1776], ["O", "2i", 0.3407, 0.5398, 0.0815], ["O", "2i", 0.3694, 0.0647, 0.5503], ["O", "2i", 0.3694, 0.264, 0.0164], ["O", "2i", 0.4047, 0.4756, 0.7557], ["O", "2i", 0.4045, 0.1287, 0.2319], ["O", "2i", 0.4017, 0.187, 0.6964], ["O", "2i", 0.4738, 0.6782, 0.6058]], "relaxed_in": "r²SCAN+rVV10", "starting_structure": "a measured one from the Crystallography Open Database"}, "values": {"gap_slope_with_pressure_meV_per_GPa": -9.6, "gap_slope_with_log_volume_eV": 0.34, "least_direct_gap_slope_with_log_volume_eV": 0.3, "hydrostatic_bulk_modulus_GPa": 35.3}, "ground_state": {"method": "r²SCAN+rVV10", "program": "our DFT code", "energy_above_hull_meV_per_atom": 29, "band_gap_eV": 3.72, "magnetic_order_without_4f_moments": "none"}, "notes_on_the_results": {"notes": ["With 2% less and more volume (steps of 0.02 in ln V), and the shape and atoms relaxed, the pressure changes by +0.75 and −0.66 GPa, which is a bulk modulus of 35.3 GPa. Each 1% of volume changes a by 0.49%, b by 0.54% and c by 0.01%, and the angles too.", "The r²SCAN+rVV10 gap changes by −4 meV when squeezed and by +9 meV when stretched, so dE/d ln V is 0.34 eV and dE/dP is −9.6 meV per GPa. The two sides differ, so that slope is rough.", "The least direct gap changes by −3 meV when squeezed and by +9 meV when stretched, so its dE/d ln V is 0.30 eV and its dE/dP is −8.5 meV per GPa. The two sides differ, so that slope is rough.", "A slope of under 1 eV in the volume is within the method's error, so even its sign is unsure."]}, "run_times": {"this_property": ["Our DFT code, r²SCAN+rVV10 relaxation in a fixed cell, 11 runs (80 atoms, 60 k-points): from 32 s (1 step) to 3.4 min (8 steps) on 16 vCPUs, summing to 21 min.", "Our DFT code, r²SCAN+rVV10 single point with band energies, 3 runs (80 atoms, 18 k-points, bands at 65 k-points): 31 to 87 s each on 16 vCPUs, summing to 2.6 min.", "Together these used 6.4 vCPU-hours."]}}